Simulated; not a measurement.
{"formula": "Ba2ZnMoO6", "space_group": "Fm-3m", "property": "phonon spectrum", "method": {"name": "harmonic phonons by finite displacements in r²SCAN", "program": "The DFT code for the forces and phonopy 4.13 for the interpolation, with our own scripts for the force constants and sums", "known_error": "In our tests of r²SCAN on insulators without moments, the highest optical frequency at Γ, without any longitudinal shift, was typically 1.3% from the measured one (91 crystals) and the entropy at 298 K 1.2% (62), with nine in ten within about 6 and 4%, but one soft polar mode was 30% too low."}, "notes": ["The force constants are from frozen waves at 6 distinct wavevectors, on a superlattice that is at least 16 Å across.", "The LO–TO splitting is from Born charges and ε∞ found by perturbation theory with r²SCAN.", "The sums over the modes are given whether or not the crystal survives to each temperature, and leave out anharmonicity and thermal expansion.", "An instability between the calculated wavevectors could be missed, as could a weak one to a uniform strain.", "The Debye temperature is that of a Debye spectrum with the same mean frequency, and can lie far from the usual one, which rests on the sound waves.", "The dispersion's lines are in the reciprocal axes of the conventional cell, and run from Γ up to the wave that doubles the primitive cell. A point with * is interpolated, which is least sure for the lowest branches, and can make a real mode imaginary. At ζ = 0 the longitudinal modes have their shift for that direction.", "The remaining notes are on the crystal's structure and ground state.", "The gap in r²SCAN is typically 20 to 30% too narrow, by our tests."], "structure": {"cell": {"a": 8.111}, "sites": [["Ba", "8c", 0.25, 0.25, 0.25], ["Zn", "4a", 0, 0, 0], ["Mo", "4b", 0.5, 0.5, 0.5], ["O", "24e", 0.2626, 0, 0]], "relaxed_in": "r²SCAN", "starting_structure": "a calculated one from the Materials Cloud three-dimensional crystals database, as copied in the data set Massive Atomic Diversity"}, "values": {"has_imaginary_modes": false, "highest_frequency_cm-1": 779, "optical_frequencies_at_gamma_cm-1": [120, 120, 120, 132, 132, 132, 138, 138, 138, 146, 146, 146, 251, 251, 251, 333, 333, 333, 428, 428, 428, 482, 482, 557, 557, 557, 779], "frequencies_at_zone_boundary_cm-1": {"L": [78, 78, 93, 96, 96, 105, 143, 143, 159, 159, 182, 194, 200, 200, 205, 223, 292, 292, 351, 351, 408, 408, 443, 456, 456, 458, 559, 559, 728, 760], "X": [90, 90, 93, 95, 95, 121, 121, 125, 146, 155, 179, 179, 200, 244, 244, 261, 261, 289, 378, 378, 393, 393, 432, 463, 489, 544, 544, 576, 671, 753]}, "dispersion_cm-1": {"(ζ, 0, 0)": {"ζ = 0": [0, 0, 0, 120, 120, 120, 132, 132, 132, 138, 138, 138, 146, 146, 246, 251, 251, 251, 333, 333, 428, 428, 428, 440, 482, 482, 557, 557, 699, 779], "ζ = 1/2": [64, 64, 101, 107, 107, 107, 132, 132, 144, 154, 163, 163, 183, 183, 210, 265, 265, 271, 352, 352, 415, 415, 430, 446, 485, 526, 551, 551, 689, 769], "ζ = 1": [90, 90, 93, 95, 95, 121, 121, 125, 146, 155, 179, 179, 200, 244, 244, 261, 261, 289, 378, 378, 393, 393, 432, 463, 489, 544, 544, 576, 671, 753]}, "(ζ, ζ, 0)": {"ζ = 0": [0, 0, 0, 120, 120, 120, 132, 132, 132, 138, 138, 138, 146, 146, 246, 251, 251, 251, 333, 333, 428, 428, 428, 440, 482, 482, 557, 557, 699, 779], "ζ = 1/2": [67, 79, 94, 99, 108, 114, 129, 143, 158, 162, 180, 181, 195, 201, 213, 248, 280, 301, 343, 364, 402, 413, 444, 445, 455, 513, 553, 559, 709, 761], "ζ = 1": [90, 90, 93, 95, 95, 121, 121, 125, 146, 155, 179, 179, 200, 244, 244, 261, 261, 289, 378, 378, 393, 393, 432, 463, 489, 544, 544, 576, 671, 753]}, "(ζ, ζ, ζ)": {"ζ = 0": [0, 0, 0, 120, 120, 120, 132, 132, 132, 138, 138, 138, 146, 146, 246, 251, 251, 251, 333, 333, 428, 428, 428, 440, 482, 482, 557, 557, 699, 779], "ζ = 1/4*": [48, 48, 97, 105, 112, 112, 139, 146, 146, 153, 153, 154, 167, 167, 237, 241, 275, 275, 339, 339, 420, 420, 434, 451, 479, 479, 552, 552, 711, 772], "ζ = 1/2": [78, 78, 93, 96, 96, 105, 143, 143, 159, 159, 182, 194, 200, 200, 205, 223, 292, 292, 351, 351, 408, 408, 443, 456, 456, 458, 559, 559, 728, 760]}}, "density_of_states": {"bin_width_cm-1": 40, "percent_of_modes": [0, 3, 16, 12, 11, 7, 5, 5, 4, 5, 7, 8, 3, 6, 2, 0, 0, 3, 2, 1]}, "mean_frequency_cm-1": 297, "mean_frequency_by_element_cm-1": {"Ba": 108, "Zn": 153, "Mo": 270, "O": 388}, "debye_temperature_of_the_mean_frequency_K": 569, "widest_gap_cm-1": 95, "branch_groups": [{"branches": 18, "range_cm-1": [0, 302], "kinetic_energy_percent": {"O": 41, "Ba": 33, "Zn": 16}}, {"branches": 10, "range_cm-1": [332, 576], "kinetic_energy_percent": {"O": 87, "Mo": 12}}, {"branches": 1, "range_cm-1": [671, 728], "kinetic_energy_percent": {"O": 91}}, {"branches": 1, "range_cm-1": [751, 779], "kinetic_energy_percent": {"O": 100}}], "zero_point_energy_meV_per_atom": 55.2, "vibrational_free_energy_meV_per_atom": {"50 K": 55, "100 K": 53, "200 K": 40, "298 K": 20, "600 K": -82, "1000 K": -273}, "vibrational_entropy_J_per_K_mol_atoms": {"50 K": 1.9, "100 K": 6.9, "200 K": 16.4, "298 K": 24.0, "600 K": 39.5, "1000 K": 51.8}, "isochoric_heat_capacity_J_per_K_mol_atoms": {"50 K": 4.4, "100 K": 10.3, "200 K": 17.2, "298 K": 20.4, "600 K": 23.6, "1000 K": 24.4}, "isochoric_specific_heat_at_298_K_J_per_g_K": 0.384, "mean_on_site_force_constant_N_per_m": {"Ba": 112, "Zn": 103, "Mo": 539, "O": 171}, "rms_displacement_along_one_axis_at_298_K_Å": {"Ba": 0.079, "Zn": 0.082, "Mo": 0.059, "O": 0.086}, "rms_displacement_along_one_axis_at_0_K_Å": {"Ba": 0.035, "Zn": 0.043, "Mo": 0.031, "O": 0.059}}, "measured": ["Measured: highest zone-centre phonon 785 cm⁻¹ (powder, Raman)."], "ground_state": {"method": "r²SCAN", "program": "dft", "energy_above_hull_meV_per_atom": 0, "magnetic_order": "none"}, "notes_on_the_results": {"notes": ["The optical frequencies at Γ are without the shift of the longitudinal modes, which takes none above the highest.", "The zone's boundary is listed only where a wave doubles the cell. The softest mode there has 70% of its kinetic energy on Ba, 18% on Mo and 12% on O, and moves the atoms mostly across the wavevector. Ba moves furthest."]}, "run_times": {"this_property": ["r²SCAN single point, 5 runs (10 atoms, 128 k-points): 6 to 32 s each on 4 vCPUs (AMD EPYC), summing to 2.2 min.", "r²SCAN single point, 20 runs: from 10 s (20 atoms, 64 k-points) to 43 s (40 atoms, 32 k-points) on 16 vCPUs (AMD EPYC), summing to 7.0 min.", "r²SCAN DFPT permittivity and Born charges with their ground state (10 atoms, 5×5×5 k-mesh, further k-points of its own for the field's response): 23 s on 4 vCPUs (AMD EPYC).", "phonopy, phonon spectrum and thermal properties from given force constants (10 atoms): 2 s on 4 vCPUs (Intel Xeon).", "phonopy, phonon density of states from given force constants (10 atoms): 2 s on 4 vCPUs (Intel Xeon).", "phonopy, phonon dispersion from given force constants (10 atoms): 1 s on 4 vCPUs (Intel Xeon).", "Together these used 2.0 vCPU-hours."]}}